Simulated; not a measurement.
{"material": "amorphous Al₀.₆Si₀.₄O₁.₇ on 4H-SiC", "family": "amorphous insulators on GaN and silicon carbide", "design": {"channel": "4H-SiC", "host": "Al", "guest": "Si", "share": 0.4, "nitrogen": 0}, "what": "one periodic stack of amorphous Al₀.₆Si₀.₄O₁.₇ and 4H-SiC(0001), with two interfaces", "formula": "Al24C120H24O80Si136", "method": "Quenched from the melt with the learned potential PET-MAD, and partly relaxed in r²SCAN with the channel's inner planes held. The barriers use this stack's line-up, HSE06 edges for the channel, and dielectric-dependent PBE0 edges for the vibrating glass. The channel is two mirrored halves, whose backs are capped with hydrogen and face each other across a gap.", "check_against_measurements": {"summary": "Barriers for holes were compared with 18 photoemission values from three groups, mostly of simple oxides on GaN. A change of insulator within one group's values was 0.63 eV off, against 1.03 eV for predicting no change, but among the metal oxides alone it was hardly better than predicting no change. Barriers for electrons failed the same check (1.6 eV off, no better than no change), and oxynitrides, the interface's own dipole and the other properties are unchecked.", "properties": {"barrier for holes": {"bar": "missed, with an error in a change of 0.63 eV, where 0.5 was allowed and predicting no change gives 1.03", "least_change_taken_as_resolved": "0.65 eV"}}, "failed": {"barrier for electrons": "an error in a change of 1.63 eV, against a bar of 0.50 and 1.60 for predicting no change"}}, "caveats": ["The hybrid's gaps of these glasses can miss those of real films by about 2 eV either way. Silica's is 9.9 eV against a measured 8.9 (Afanas'ev and Stesmans, 2000), and MgO's barriers on GaN are 2.3 eV for holes and 0.1 for electrons, against a measured 1.2 and 2.8 (Supardan and colleagues, 2019)."], "caution": "Some of these results are doubtful; see the notes after them.", "against_photoemission": "This very pair wasn't compared. In the check's Al₂O₃ on 4H-SiC, the insulator's conduction edge over the channel's valence edge is 0.82 eV below one group's measured value, and the barrier for holes is 0.71 eV above one group's measured value. This design may miss by another amount.", "quench_ps": 13.8, "barriers_ev": {"electrons": 0.697, "holes": 4.308}, "r2scan_gap_at_one_k_point_ev": 1.31, "largest_force_left_ev_angstrom": 0.059, "structure_from_learned_potential": {"lattice_angstrom": [[9.228, 5.328, 0.0], [-9.228, 5.328, 0.0], [0.0, 0.0, 46.312]], "sites_fractional": [["Si", 0.9971, 0.5044, 0.5918], ["Si", 0.1653, 0.8331, 0.5913], ["Si", 0.9982, 0.0001, 0.5909], ["Si", 0.1671, 0.3374, 0.5934], ["Si", 0.3302, 0.6623, 0.5929], ["Si", 0.3329, 0.1673, 0.5959], ["Si", 0.5044, 0.5026, 0.5919], ["Si", 0.6665, 0.8326, 0.5904], ["Si", 0.4966, 0.9948, 0.5931], ["Si", 0.6662, 0.3328, 0.5914], ["Si", 0.8338, 0.6673, 0.5916], ["Si", 0.8305, 0.1637, 0.5915], ["C", 0.1671, 0.667, 0.578], ["C", 0.3325, 0.0016, 0.5798], ["C", 0.1676, 0.1691, 0.5803], ["C", 0.3339, 0.4994, 0.5786], ["C", 0.497, 0.8292, 0.5788], ["C", 0.4972, 0.3313, 0.5792], ["C", 0.6691, 0.668, 0.5777], ["C", 0.8327, 0.0002, 0.5766], ["C", 0.6638, 0.1631, 0.5786], ["C", 0.8315, 0.5008, 0.5773], ["C", 0.9998, 0.8344, 0.5777], ["C", 0.9983, 0.3351, 0.5798], ["Si", 0.167, 0.6667, 0.5375], ["Si", 0.3334, 0.0009, 0.5383], ["Si", 0.1676, 0.1676, 0.5384], ["Si", 0.3333, 0.4998, 0.5378], ["Si", 0.499, 0.8323, 0.5377], ["Si", 0.4986, 0.3323, 0.5381], ["Si", 0.6674, 0.6668, 0.5372], ["Si", 0.8332, 0.0, 0.5368], ["Si", 0.666, 0.1656, 0.5377], ["Si", 0.833, 0.5003, 0.5372], ["Si", 0.9998, 0.8334, 0.5372], ["Si", 0.9997, 0.3337, 0.538], ["C", 0.1667, 0.5, 0.5239], ["C", 0.3333, 0.8333, 0.5239], ["C", 0.1667, 1.0, 0.5239], ["C", 0.3333, 0.3333, 0.5239], ["C", 0.5, 0.6667, 0.5239], ["C", 0.5, 0.1667, 0.5239], ["C", 0.6667, 0.5, 0.5239], ["C", 0.8333, 0.8333, 0.5239], ["C", 0.6667, 1.0, 0.5239], ["C", 0.8333, 0.3333, 0.5239], ["C", 0.0, 0.6667, 0.5239], ["C", 0.0, 0.1667, 0.5239], ["Si", 0.1667, 0.5, 0.483], ["Si", 0.3333, 0.8333, 0.483], ["Si", 0.1667, 1.0, 0.483], ["Si", 0.3333, 0.3333, 0.483], ["Si", 0.5, 0.6667, 0.483], ["Si", 0.5, 0.1667, 0.483], ["Si", 0.6667, 0.5, 0.483], ["Si", 0.8333, 0.8333, 0.483], ["Si", 0.6667, 1.0, 0.483], ["Si", 0.8333, 0.3333, 0.483], ["Si", 0.0, 0.6667, 0.483], ["Si", 0.0, 0.1667, 0.483], ["C", 0.1667, 0.6667, 0.4694], ["C", 0.3333, 0.0, 0.4694], ["C", 0.1667, 0.1667, 0.4694], ["C", 0.3333, 0.5, 0.4694], ["C", 0.5, 0.8333, 0.4694], ["C", 0.5, 0.3333, 0.4694], ["C", 0.6667, 0.6667, 0.4694], ["C", 0.8333, 0.0, 0.4694], ["C", 0.6667, 0.1667, 0.4694], ["C", 0.8333, 0.5, 0.4694], ["C", 0.0, 0.8333, 0.4694], ["C", 0.0, 0.3333, 0.4694], ["Si", 0.1667, 0.6667, 0.4286], ["Si", 0.3333, 0.0, 0.4286], ["Si", 0.1667, 0.1667, 0.4286], ["Si", 0.3333, 0.5, 0.4286], ["Si", 0.5, 0.8333, 0.4286], ["Si", 0.5, 0.3333, 0.4286], ["Si", 0.6667, 0.6667, 0.4286], ["Si", 0.8333, 0.0, 0.4286], ["Si", 0.6667, 0.1667, 0.4286], ["Si", 0.8333, 0.5, 0.4286], ["Si", 0.0, 0.8333, 0.4286], ["Si", 0.0, 0.3333, 0.4286], ["C", 1.0, 0.5, 0.4152], ["C", 0.1667, 0.8333, 0.4152], ["C", 0.0, 0.0, 0.4152], ["C", 0.1667, 0.3333, 0.4152], ["C", 0.3333, 0.6667, 0.4152], ["C", 0.3333, 0.1667, 0.4152], ["C", 0.5, 0.5, 0.4152], ["C", 0.6667, 0.8333, 0.4152], ["C", 0.5, 1.0, 0.4152], ["C", 0.6667, 0.3333, 0.4152], ["C", 0.8333, 0.6667, 0.4152], ["C", 0.8333, 0.1667, 0.4152], ["Si", 1.0, 0.5, 0.3743], ["Si", 0.1667, 0.8333, 0.3743], ["Si", 0.0, 0.0, 0.3743], ["Si", 0.1667, 0.3333, 0.3743], ["Si", 0.3333, 0.6667, 0.3743], ["Si", 0.3333, 0.1667, 0.3743], ["Si", 0.5, 0.5, 0.3743], ["Si", 0.6667, 0.8333, 0.3743], ["Si", 0.5, 1.0, 0.3743], ["Si", 0.6667, 0.3333, 0.3743], ["Si", 0.8333, 0.6667, 0.3743], ["Si", 0.8333, 0.1667, 0.3743], ["C", 0.1667, 0.6667, 0.3606], ["C", 0.3333, 0.0, 0.3606], ["C", 0.1667, 0.1667, 0.3606], ["C", 0.3333, 0.5, 0.3606], ["C", 0.5, 0.8333, 0.3606], ["C", 0.5, 0.3333, 0.3606], ["C", 0.6667, 0.6667, 0.3606], ["C", 0.8333, 0.0, 0.3606], ["C", 0.6667, 0.1667, 0.3606], ["C", 0.8333, 0.5, 0.3606], ["C", 0.0, 0.8333, 0.3606], ["C", 0.0, 0.3333, 0.3606], ["H", 0.1667, 0.6667, 0.3375], ["H", 0.3333, 0.0, 0.3375], ["H", 0.1667, 0.1667, 0.3375], ["H", 0.3333, 0.5, 0.3375], ["H", 0.5, 0.8333, 0.3375], ["H", 0.5, 0.3333, 0.3375], ["H", 0.6667, 0.6667, 0.3375], ["H", 0.8333, 0.0, 0.3375], ["H", 0.6667, 0.1667, 0.3375], ["H", 0.8333, 0.5, 0.3375], ["H", 0.0, 0.8333, 0.3375], ["H", 0.0, 0.3333, 0.3375], ["Si", 0.0033, 0.5047, 0.0018], ["Si", 0.1654, 0.8393, 0.9991], ["Si", 0.9972, 0.0033, 0.9995], ["Si", 0.167, 0.3374, 0.0009], ["Si", 0.3314, 0.6697, 0.0011], ["Si", 0.3302, 0.1712, 0.998], ["Si", 0.5017, 0.5091, 0.9987], ["Si", 0.6651, 0.8368, 0.9998], ["Si", 0.4953, 0.9915, 0.9967], ["Si", 0.6649, 0.3342, 0.0069], ["Si", 0.8327, 0.6699, 0.9997], ["Si", 0.8389, 0.1741, 0.9994], ["C", 0.1647, 0.6722, 0.0141], ["C", 0.335, 0.0047, 0.0117], ["C", 0.1655, 0.1691, 0.0135], ["C", 0.3338, 0.5017, 0.0138], ["C", 0.4993, 0.835, 0.0148], ["C", 0.4996, 0.3379, 0.0127], ["C", 0.6683, 0.6703, 0.0135], ["C", 0.8322, 0.0052, 0.0133], ["C", 0.6649, 0.1655, 0.0112], ["C", 0.8331, 0.5019, 0.0136], ["C", 0.9982, 0.8358, 0.0133], ["C", 0.0007, 0.3373, 0.0151], ["Si", 0.1668, 0.6682, 0.0545], ["Si", 0.3334, 0.0003, 0.0532], ["Si", 0.1662, 0.1666, 0.0541], ["Si", 0.3338, 0.5005, 0.0543], ["Si", 0.4997, 0.8337, 0.0544], ["Si", 0.4991, 0.3341, 0.0546], ["Si", 0.6668, 0.6678, 0.0541], ["Si", 0.8333, 0.0011, 0.054], ["Si", 0.6659, 0.1649, 0.0542], ["Si", 0.8337, 0.5009, 0.0551], ["Si", 0.9997, 0.8341, 0.054], ["Si", 0.0005, 0.3336, 0.055], ["C", 0.1667, 0.5, 0.0678], ["C", 0.3333, 0.8333, 0.0678], ["C", 0.1667, 1.0, 0.0678], ["C", 0.3333, 0.3333, 0.0678], ["C", 0.5, 0.6667, 0.0678], ["C", 0.5, 0.1667, 0.0678], ["C", 0.6667, 0.5, 0.0678], ["C", 0.8333, 0.8333, 0.0678], ["C", 0.6667, 1.0, 0.0678], ["C", 0.8333, 0.3333, 0.0678], ["C", 0.0, 0.6667, 0.0678], ["C", 0.0, 0.1667, 0.0678], ["Si", 0.1667, 0.5, 0.1087], ["Si", 0.3333, 0.8333, 0.1087], ["Si", 0.1667, 1.0, 0.1087], ["Si", 0.3333, 0.3333, 0.1087], ["Si", 0.5, 0.6667, 0.1087], ["Si", 0.5, 0.1667, 0.1087], ["Si", 0.6667, 0.5, 0.1087], ["Si", 0.8333, 0.8333, 0.1087], ["Si", 0.6667, 1.0, 0.1087], ["Si", 0.8333, 0.3333, 0.1087], ["Si", 0.0, 0.6667, 0.1087], ["Si", 0.0, 0.1667, 0.1087], ["C", 0.1667, 0.6667, 0.1224], ["C", 0.3333, 0.0, 0.1224], ["C", 0.1667, 0.1667, 0.1224], ["C", 0.3333, 0.5, 0.1224], ["C", 0.5, 0.8333, 0.1224], ["C", 0.5, 0.3333, 0.1224], ["C", 0.6667, 0.6667, 0.1224], ["C", 0.8333, 0.0, 0.1224], ["C", 0.6667, 0.1667, 0.1224], ["C", 0.8333, 0.5, 0.1224], ["C", 0.0, 0.8333, 0.1224], ["C", 0.0, 0.3333, 0.1224], ["Si", 0.1667, 0.6667, 0.1631], ["Si", 0.3333, 0.0, 0.1631], ["Si", 0.1667, 0.1667, 0.1631], ["Si", 0.3333, 0.5, 0.1631], ["Si", 0.5, 0.8333, 0.1631], ["Si", 0.5, 0.3333, 0.1631], ["Si", 0.6667, 0.6667, 0.1631], ["Si", 0.8333, 0.0, 0.1631], ["Si", 0.6667, 0.1667, 0.1631], ["Si", 0.8333, 0.5, 0.1631], ["Si", 0.0, 0.8333, 0.1631], ["Si", 0.0, 0.3333, 0.1631], ["C", 1.0, 0.5, 0.1766], ["C", 0.1667, 0.8333, 0.1766], ["C", 0.0, 0.0, 0.1766], ["C", 0.1667, 0.3333, 0.1766], ["C", 0.3333, 0.6667, 0.1766], ["C", 0.3333, 0.1667, 0.1766], ["C", 0.5, 0.5, 0.1766], ["C", 0.6667, 0.8333, 0.1766], ["C", 0.5, 1.0, 0.1766], ["C", 0.6667, 0.3333, 0.1766], ["C", 0.8333, 0.6667, 0.1766], ["C", 0.8333, 0.1667, 0.1766], ["Si", 1.0, 0.5, 0.2175], ["Si", 0.1667, 0.8333, 0.2175], ["Si", 0.0, 0.0, 0.2175], ["Si", 0.1667, 0.3333, 0.2175], ["Si", 0.3333, 0.6667, 0.2175], ["Si", 0.3333, 0.1667, 0.2175], ["Si", 0.5, 0.5, 0.2175], ["Si", 0.6667, 0.8333, 0.2175], ["Si", 0.5, 1.0, 0.2175], ["Si", 0.6667, 0.3333, 0.2175], ["Si", 0.8333, 0.6667, 0.2175], ["Si", 0.8333, 0.1667, 0.2175], ["C", 0.1667, 0.6667, 0.2311], ["C", 0.3333, 0.0, 0.2311], ["C", 0.1667, 0.1667, 0.2311], ["C", 0.3333, 0.5, 0.2311], ["C", 0.5, 0.8333, 0.2311], ["C", 0.5, 0.3333, 0.2311], ["C", 0.6667, 0.6667, 0.2311], ["C", 0.8333, 0.0, 0.2311], ["C", 0.6667, 0.1667, 0.2311], ["C", 0.8333, 0.5, 0.2311], ["C", 0.0, 0.8333, 0.2311], ["C", 0.0, 0.3333, 0.2311], ["H", 0.1667, 0.6667, 0.2542], ["H", 0.3333, 0.0, 0.2542], ["H", 0.1667, 0.1667, 0.2542], ["H", 0.3333, 0.5, 0.2542], ["H", 0.5, 0.8333, 0.2542], ["H", 0.5, 0.3333, 0.2542], ["H", 0.6667, 0.6667, 0.2542], ["H", 0.8333, 0.0, 0.2542], ["H", 0.6667, 0.1667, 0.2542], ["H", 0.8333, 0.5, 0.2542], ["H", 0.0, 0.8333, 0.2542], ["H", 0.0, 0.3333, 0.2542], ["O", 0.3368, 0.4441, 0.7873], ["Al", 0.3508, 0.1327, 0.6677], ["O", 0.8323, 0.3789, 0.6774], ["Al", 0.1107, 0.7404, 0.841], ["O", 0.7374, 0.0957, 0.8216], ["O", 0.8234, 0.9789, 0.6721], ["O", 0.6585, 0.3462, 0.7306], ["O", 0.2326, 0.5804, 0.765], ["O", 0.1285, 0.5082, 0.6722], ["O", 0.4096, 0.3865, 0.9157], ["O", 0.1712, 0.3581, 0.6288], ["O", 0.1742, 0.7474, 0.9146], ["O", 0.7095, 0.3661, 0.8059], ["O", 0.3301, 0.1975, 0.9643], ["Al", 0.5231, 0.3484, 0.7124], ["O", 0.2408, 0.4662, 0.8318], ["O", 0.6414, 0.6728, 0.6887], ["Si", 0.1958, 0.1768, 0.7233], ["O", 0.527, 0.5228, 0.6259], ["Al", 0.1204, 0.9179, 0.7638], ["O", 0.8489, 0.0457, 0.9091], ["O", 0.2035, 0.091, 0.7509], ["O", 0.7519, 0.2055, 0.7649], ["O", 0.8353, 0.652, 0.965], ["O", 0.839, 0.9417, 0.8337], ["Si", 0.7752, 0.8088, 0.7726], ["Al", 0.3027, 0.6059, 0.8019], ["O", 0.0612, 0.8888, 0.8414], ["O", 0.9911, 0.2616, 0.8622], ["Si", 0.4266, 0.8036, 0.7172], ["O", 0.989, 0.0057, 0.9653], ["O", 0.0231, 0.386, 0.9172], ["Al", 0.2314, 0.0299, 0.8275], ["O", 0.5072, 0.5173, 0.9642], ["O", 0.1996, 0.3233, 0.7325], ["O", 0.5755, 0.4068, 0.6764], ["Si", 0.8764, 0.493, 0.8044], ["O", 0.9216, 0.6462, 0.822], ["O", 0.6854, 0.8475, 0.6258], ["Al", 0.6688, 0.3201, 0.6616], ["O", 0.4664, 0.6699, 0.9216], ["O", 0.6749, 0.3349, 0.6255], ["O", 0.315, 0.6427, 0.6285], ["O", 0.8545, 0.6716, 0.6273], ["O", 0.0886, 0.7824, 0.7379], ["O", 0.5277, 0.1485, 0.6728], ["Si", 0.5929, 0.6442, 0.7209], ["Al", 0.1499, 0.7993, 0.6989], ["Al", 0.1051, 0.6159, 0.7454], ["O", 0.2281, 0.9331, 0.7942], ["O", 0.4599, 0.6761, 0.7308], ["Al", 0.9895, 0.2127, 0.899], ["O", 0.056, 0.0654, 0.7043], ["O", 0.3382, 0.2119, 0.7023], ["O", 0.0107, 0.6939, 0.6754], ["O", 0.8278, 0.137, 0.6269], ["O", 0.947, 0.8694, 0.7812], ["O", 0.059, 0.2188, 0.8072], ["Al", 0.8144, 0.3745, 0.7453], ["O", 0.1434, 0.816, 0.6266], ["Si", 0.2453, 0.5005, 0.6503], ["O", 0.3085, 0.9227, 0.8431], ["Si", 0.3602, 0.8893, 0.8108], ["Al", 0.2909, 0.2099, 0.9278], ["O", 0.9671, 0.4245, 0.8179], ["Si", 0.9999, 0.6768, 0.6409], ["O", 0.3303, 0.6761, 0.967], ["O", 0.1582, 0.8493, 0.9643], ["O", 0.9964, 0.5324, 0.6268], ["O", 0.8655, 0.2109, 0.9642], ["O", 0.4966, 0.9652, 0.9624], ["O", 0.2486, 0.7186, 0.7162], ["Al", 0.6676, 0.8979, 0.8138], ["Al", 0.0737, 0.4396, 0.8465], ["O", 0.1491, 0.3479, 0.9656], ["Si", 0.8287, 0.9908, 0.6379], ["Al", 0.0475, 0.5729, 0.905], ["Al", 0.9145, 0.1348, 0.8315], ["O", 0.7076, 0.728, 0.8036], ["O", 0.9765, 0.9968, 0.6263], ["Al", 0.9588, 0.9995, 0.9286], ["O", 0.7199, 0.9278, 0.7758], ["O", 0.2141, 0.7076, 0.8128], ["Al", 0.6875, 0.033, 0.7488], ["O", 0.4846, 0.9734, 0.6275], ["O", 0.9836, 0.4564, 0.7235], ["Si", 0.9141, 0.0826, 0.6981], ["O", 0.883, 0.5522, 0.9148], ["O", 0.9772, 0.2491, 0.6903], ["O", 0.505, 0.9355, 0.7397], ["O", 0.361, 0.4968, 0.6717], ["Si", 0.2312, 0.3216, 0.812], ["O", 0.4661, 0.7945, 0.8114], ["O", 0.0051, 0.4951, 0.9663], ["Si", 0.5083, 0.5475, 0.9287], ["Al", 0.6681, 0.1868, 0.8], ["Si", 0.1568, 0.8726, 0.9297], ["Al", 0.5367, 0.5404, 0.6624], ["Si", 0.0117, 0.3575, 0.9528], ["O", 0.085, 0.5882, 0.8664], ["Al", 0.4541, 0.962, 0.6637], ["O", 0.8111, 0.0374, 0.7254], ["O", 0.9265, 0.5267, 0.7698], ["O", 0.4929, 0.0429, 0.7998], ["Si", 0.8355, 0.6564, 0.9298], ["O", 0.3284, 0.1639, 0.6315], ["O", 0.7302, 0.7254, 0.7427], ["Al", 0.3255, 0.4819, 0.7487], ["O", 0.654, 0.8322, 0.9653], ["O", 0.2541, 0.0317, 0.9178], ["O", 0.4915, 0.475, 0.7322], ["O", 0.1147, 0.1728, 0.916], ["Al", 0.4892, 0.798, 0.9484], ["O", 0.2839, 0.2142, 0.8251], ["O", 0.9732, 0.8315, 0.9227], ["O", 0.281, 0.946, 0.6787], ["Al", 0.895, 0.8124, 0.821], ["O", 0.485, 0.8492, 0.6852], ["O", 0.6802, 0.6214, 0.9189], ["Si", 0.9806, 0.4004, 0.6887]]}, "structure_after_r2scan": {"lattice_angstrom": [[9.228, 5.328, 0.0], [-9.228, 5.328, 0.0], [0.0, 0.0, 46.312]], "sites_fractional": [["Si", 0.9971, 0.5026, 0.5914], ["Si", 0.1649, 0.8314, 0.5911], ["Si", 0.9982, 0.9984, 0.5906], ["Si", 0.1672, 0.3354, 0.5929], ["Si", 0.3301, 0.6606, 0.5925], ["Si", 0.3328, 0.1648, 0.5953], ["Si", 0.5042, 0.5005, 0.5917], ["Si", 0.6661, 0.8308, 0.59], ["Si", 0.4963, 0.993, 0.5927], ["Si", 0.6663, 0.3312, 0.5911], ["Si", 0.8337, 0.6656, 0.5913], ["Si", 0.8304, 0.1623, 0.5912], ["C", 0.1673, 0.6657, 0.578], ["C", 0.3323, 0.9995, 0.5796], ["C", 0.1675, 0.1673, 0.5802], ["C", 0.3341, 0.4979, 0.5785], ["C", 0.4969, 0.8279, 0.5787], ["C", 0.4974, 0.3298, 0.5791], ["C", 0.6687, 0.6663, 0.5777], ["C", 0.8326, 0.9988, 0.5765], ["C", 0.6637, 0.1617, 0.5786], ["C", 0.8313, 0.499, 0.5773], ["C", 0.9997, 0.8331, 0.5776], ["C", 0.9983, 0.3334, 0.5797], ["Si", 0.1671, 0.6665, 0.5374], ["Si", 0.3332, 0.0005, 0.5381], ["Si", 0.1676, 0.1673, 0.5383], ["Si", 0.3335, 0.4996, 0.5377], ["Si", 0.4989, 0.8319, 0.5376], ["Si", 0.4986, 0.332, 0.538], ["Si", 0.6674, 0.6665, 0.5372], ["Si", 0.8331, 0.9997, 0.5367], ["Si", 0.6659, 0.1653, 0.5377], ["Si", 0.8329, 0.5, 0.5371], ["Si", 0.9997, 0.8332, 0.5372], ["Si", 0.9996, 0.3335, 0.5379], ["C", 0.1667, 0.5, 0.5239], ["C", 0.3333, 0.8333, 0.5239], ["C", 0.1667, 1.0, 0.5239], ["C", 0.3333, 0.3333, 0.5239], ["C", 0.5, 0.6667, 0.5239], ["C", 0.5, 0.1667, 0.5239], ["C", 0.6667, 0.5, 0.5239], ["C", 0.8333, 0.8333, 0.5239], ["C", 0.6667, 1.0, 0.5239], ["C", 0.8333, 0.3333, 0.5239], ["C", 0.0, 0.6667, 0.5239], ["C", 0.0, 0.1667, 0.5239], ["Si", 0.1667, 0.5, 0.483], ["Si", 0.3333, 0.8333, 0.483], ["Si", 0.1667, 1.0, 0.483], ["Si", 0.3333, 0.3333, 0.483], ["Si", 0.5, 0.6667, 0.483], ["Si", 0.5, 0.1667, 0.483], ["Si", 0.6667, 0.5, 0.483], ["Si", 0.8333, 0.8333, 0.483], ["Si", 0.6667, 1.0, 0.483], ["Si", 0.8333, 0.3333, 0.483], ["Si", 0.0, 0.6667, 0.483], ["Si", 0.0, 0.1667, 0.483], ["C", 0.1667, 0.6667, 0.4694], ["C", 0.3333, 0.0, 0.4694], ["C", 0.1667, 0.1667, 0.4694], ["C", 0.3333, 0.5, 0.4694], ["C", 0.5, 0.8333, 0.4694], ["C", 0.5, 0.3333, 0.4694], ["C", 0.6667, 0.6667, 0.4694], ["C", 0.8333, 0.0, 0.4694], ["C", 0.6667, 0.1667, 0.4694], ["C", 0.8333, 0.5, 0.4694], ["C", 0.0, 0.8333, 0.4694], ["C", 0.0, 0.3333, 0.4694], ["Si", 0.1667, 0.6667, 0.4286], ["Si", 0.3333, 0.0, 0.4286], ["Si", 0.1667, 0.1667, 0.4286], ["Si", 0.3333, 0.5, 0.4286], ["Si", 0.5, 0.8333, 0.4286], ["Si", 0.5, 0.3333, 0.4286], ["Si", 0.6667, 0.6667, 0.4286], ["Si", 0.8333, 0.0, 0.4286], ["Si", 0.6667, 0.1667, 0.4286], ["Si", 0.8333, 0.5, 0.4286], ["Si", 0.0, 0.8333, 0.4286], ["Si", 0.0, 0.3333, 0.4286], ["C", 1.0, 0.5, 0.4152], ["C", 0.1667, 0.8333, 0.4152], ["C", 0.0, 0.0, 0.4152], ["C", 0.1667, 0.3333, 0.4152], ["C", 0.3333, 0.6667, 0.4152], ["C", 0.3333, 0.1667, 0.4152], ["C", 0.5, 0.5, 0.4152], ["C", 0.6667, 0.8333, 0.4152], ["C", 0.5, 1.0, 0.4152], ["C", 0.6667, 0.3333, 0.4152], ["C", 0.8333, 0.6667, 0.4152], ["C", 0.8333, 0.1667, 0.4152], ["Si", 1.0, 0.5, 0.3743], ["Si", 0.1667, 0.8333, 0.3743], ["Si", 0.0, 0.0, 0.3743], ["Si", 0.1667, 0.3333, 0.3743], ["Si", 0.3333, 0.6667, 0.3743], ["Si", 0.3333, 0.1667, 0.3743], ["Si", 0.5, 0.5, 0.3743], ["Si", 0.6667, 0.8333, 0.3743], ["Si", 0.5, 1.0, 0.3743], ["Si", 0.6667, 0.3333, 0.3743], ["Si", 0.8333, 0.6667, 0.3743], ["Si", 0.8333, 0.1667, 0.3743], ["C", 0.1667, 0.6667, 0.3606], ["C", 0.3333, 0.0, 0.3606], ["C", 0.1667, 0.1667, 0.3606], ["C", 0.3333, 0.5, 0.3606], ["C", 0.5, 0.8333, 0.3606], ["C", 0.5, 0.3333, 0.3606], ["C", 0.6667, 0.6667, 0.3606], ["C", 0.8333, 0.0, 0.3606], ["C", 0.6667, 0.1667, 0.3606], ["C", 0.8333, 0.5, 0.3606], ["C", 0.0, 0.8333, 0.3606], ["C", 0.0, 0.3333, 0.3606], ["H", 0.1667, 0.6667, 0.3375], ["H", 0.3333, 0.0, 0.3375], ["H", 0.1667, 0.1667, 0.3375], ["H", 0.3333, 0.5, 0.3375], ["H", 0.5, 0.8333, 0.3375], ["H", 0.5, 0.3333, 0.3375], ["H", 0.6667, 0.6667, 0.3375], ["H", 0.8333, 0.0, 0.3375], ["H", 0.6667, 0.1667, 0.3375], ["H", 0.8333, 0.5, 0.3375], ["H", 0.0, 0.8333, 0.3375], ["H", 0.0, 0.3333, 0.3375], ["Si", 0.0035, 0.5034, 0.0016], ["Si", 0.1661, 0.8374, 0.9989], ["Si", 0.9979, 0.0017, 0.9995], ["Si", 0.1676, 0.336, 0.0009], ["Si", 0.3321, 0.6679, 0.0008], ["Si", 0.3314, 0.1698, 0.9982], ["Si", 0.5024, 0.507, 0.9988], ["Si", 0.6664, 0.8351, 0.9998], ["Si", 0.4961, 0.9903, 0.9965], ["Si", 0.6653, 0.3334, 0.0066], ["Si", 0.8333, 0.6682, 0.9996], ["Si", 0.8385, 0.172, 0.9994], ["C", 0.1657, 0.6709, 0.0137], ["C", 0.3353, 0.0031, 0.0115], ["C", 0.1659, 0.1679, 0.0132], ["C", 0.3344, 0.5007, 0.0136], ["C", 0.4999, 0.8334, 0.0145], ["C", 0.4998, 0.3366, 0.0128], ["C", 0.669, 0.6689, 0.0133], ["C", 0.8329, 0.0037, 0.0131], ["C", 0.665, 0.1644, 0.0111], ["C", 0.8339, 0.501, 0.0135], ["C", 0.9991, 0.8345, 0.013], ["C", 0.001, 0.336, 0.0149], ["Si", 0.1669, 0.6678, 0.0543], ["Si", 0.3335, 0.9998, 0.0531], ["Si", 0.1662, 0.1663, 0.054], ["Si", 0.334, 0.5003, 0.0542], ["Si", 0.4996, 0.8333, 0.0543], ["Si", 0.4993, 0.3339, 0.0546], ["Si", 0.6669, 0.6675, 0.054], ["Si", 0.8334, 0.0008, 0.0539], ["Si", 0.6658, 0.1648, 0.0543], ["Si", 0.8338, 0.5007, 0.0551], ["Si", 0.9997, 0.8338, 0.0539], ["Si", 0.0006, 0.3334, 0.0549], ["C", 0.1667, 0.5, 0.0678], ["C", 0.3333, 0.8333, 0.0678], ["C", 0.1667, 1.0, 0.0678], ["C", 0.3333, 0.3333, 0.0678], ["C", 0.5, 0.6667, 0.0678], ["C", 0.5, 0.1667, 0.0678], ["C", 0.6667, 0.5, 0.0678], ["C", 0.8333, 0.8333, 0.0678], ["C", 0.6667, 1.0, 0.0678], ["C", 0.8333, 0.3333, 0.0678], ["C", 0.0, 0.6667, 0.0678], ["C", 0.0, 0.1667, 0.0678], ["Si", 0.1667, 0.5, 0.1087], ["Si", 0.3333, 0.8333, 0.1087], ["Si", 0.1667, 1.0, 0.1087], ["Si", 0.3333, 0.3333, 0.1087], ["Si", 0.5, 0.6667, 0.1087], ["Si", 0.5, 0.1667, 0.1087], ["Si", 0.6667, 0.5, 0.1087], ["Si", 0.8333, 0.8333, 0.1087], ["Si", 0.6667, 1.0, 0.1087], ["Si", 0.8333, 0.3333, 0.1087], ["Si", 0.0, 0.6667, 0.1087], ["Si", 0.0, 0.1667, 0.1087], ["C", 0.1667, 0.6667, 0.1224], ["C", 0.3333, 0.0, 0.1224], ["C", 0.1667, 0.1667, 0.1224], ["C", 0.3333, 0.5, 0.1224], ["C", 0.5, 0.8333, 0.1224], ["C", 0.5, 0.3333, 0.1224], ["C", 0.6667, 0.6667, 0.1224], ["C", 0.8333, 0.0, 0.1224], ["C", 0.6667, 0.1667, 0.1224], ["C", 0.8333, 0.5, 0.1224], ["C", 0.0, 0.8333, 0.1224], ["C", 0.0, 0.3333, 0.1224], ["Si", 0.1667, 0.6667, 0.1631], ["Si", 0.3333, 0.0, 0.1631], ["Si", 0.1667, 0.1667, 0.1631], ["Si", 0.3333, 0.5, 0.1631], ["Si", 0.5, 0.8333, 0.1631], ["Si", 0.5, 0.3333, 0.1631], ["Si", 0.6667, 0.6667, 0.1631], ["Si", 0.8333, 0.0, 0.1631], ["Si", 0.6667, 0.1667, 0.1631], ["Si", 0.8333, 0.5, 0.1631], ["Si", 0.0, 0.8333, 0.1631], ["Si", 0.0, 0.3333, 0.1631], ["C", 1.0, 0.5, 0.1766], ["C", 0.1667, 0.8333, 0.1766], ["C", 0.0, 0.0, 0.1766], ["C", 0.1667, 0.3333, 0.1766], ["C", 0.3333, 0.6667, 0.1766], ["C", 0.3333, 0.1667, 0.1766], ["C", 0.5, 0.5, 0.1766], ["C", 0.6667, 0.8333, 0.1766], ["C", 0.5, 1.0, 0.1766], ["C", 0.6667, 0.3333, 0.1766], ["C", 0.8333, 0.6667, 0.1766], ["C", 0.8333, 0.1667, 0.1766], ["Si", 1.0, 0.5, 0.2175], ["Si", 0.1667, 0.8333, 0.2175], ["Si", 0.0, 0.0, 0.2175], ["Si", 0.1667, 0.3333, 0.2175], ["Si", 0.3333, 0.6667, 0.2175], ["Si", 0.3333, 0.1667, 0.2175], ["Si", 0.5, 0.5, 0.2175], ["Si", 0.6667, 0.8333, 0.2175], ["Si", 0.5, 1.0, 0.2175], ["Si", 0.6667, 0.3333, 0.2175], ["Si", 0.8333, 0.6667, 0.2175], ["Si", 0.8333, 0.1667, 0.2175], ["C", 0.1667, 0.6667, 0.2311], ["C", 0.3333, 0.0, 0.2311], ["C", 0.1667, 0.1667, 0.2311], ["C", 0.3333, 0.5, 0.2311], ["C", 0.5, 0.8333, 0.2311], ["C", 0.5, 0.3333, 0.2311], ["C", 0.6667, 0.6667, 0.2311], ["C", 0.8333, 0.0, 0.2311], ["C", 0.6667, 0.1667, 0.2311], ["C", 0.8333, 0.5, 0.2311], ["C", 0.0, 0.8333, 0.2311], ["C", 0.0, 0.3333, 0.2311], ["H", 0.1667, 0.6667, 0.2542], ["H", 0.3333, 0.0, 0.2542], ["H", 0.1667, 0.1667, 0.2542], ["H", 0.3333, 0.5, 0.2542], ["H", 0.5, 0.8333, 0.2542], ["H", 0.5, 0.3333, 0.2542], ["H", 0.6667, 0.6667, 0.2542], ["H", 0.8333, 0.0, 0.2542], ["H", 0.6667, 0.1667, 0.2542], ["H", 0.8333, 0.5, 0.2542], ["H", 0.0, 0.8333, 0.2542], ["H", 0.0, 0.3333, 0.2542], ["O", 0.3409, 0.4302, 0.7873], ["Al", 0.3497, 0.1197, 0.6666], ["O", 0.832, 0.3633, 0.6768], ["Al", 0.1183, 0.7283, 0.8411], ["O", 0.7449, 0.0809, 0.8214], ["O", 0.822, 0.9746, 0.6718], ["O", 0.6607, 0.3318, 0.7304], ["O", 0.2357, 0.5654, 0.7648], ["O", 0.1289, 0.5011, 0.6717], ["O", 0.413, 0.3834, 0.9156], ["O", 0.1725, 0.3548, 0.6285], ["O", 0.1772, 0.7447, 0.9134], ["O", 0.7173, 0.351, 0.8067], ["O", 0.3334, 0.1942, 0.9643], ["Al", 0.5259, 0.3345, 0.7119], ["O", 0.2466, 0.4524, 0.8319], ["O", 0.6449, 0.663, 0.6888], ["Si", 0.1982, 0.1628, 0.7225], ["O", 0.5263, 0.518, 0.6258], ["Al", 0.1248, 0.9025, 0.7637], ["O", 0.8518, 0.0368, 0.9084], ["O", 0.2036, 0.0727, 0.7496], ["O", 0.7555, 0.1919, 0.7648], ["O", 0.836, 0.6487, 0.9648], ["O", 0.8471, 0.928, 0.8338], ["Si", 0.7801, 0.794, 0.7729], ["Al", 0.3066, 0.5902, 0.8017], ["O", 0.0689, 0.8747, 0.841], ["O", 0.9962, 0.2497, 0.8623], ["Si", 0.4315, 0.7918, 0.7168], ["O", 0.9912, 0.0019, 0.9651], ["O", 0.0233, 0.3796, 0.9173], ["Al", 0.2395, 0.0163, 0.8272], ["O", 0.51, 0.5146, 0.9641], ["O", 0.2027, 0.3086, 0.7326], ["O", 0.5787, 0.3996, 0.6763], ["Si", 0.8835, 0.4784, 0.8047], ["O", 0.9282, 0.6325, 0.8218], ["O", 0.6854, 0.8452, 0.6255], ["Al", 0.6699, 0.312, 0.6609], ["O", 0.4737, 0.6697, 0.9214], ["O", 0.6754, 0.333, 0.6252], ["O", 0.3158, 0.6398, 0.6283], ["O", 0.855, 0.6695, 0.6271], ["O", 0.0916, 0.7667, 0.7378], ["O", 0.5286, 0.1404, 0.6724], ["Si", 0.5959, 0.6308, 0.7209], ["Al", 0.1529, 0.7862, 0.6986], ["Al", 0.1089, 0.6015, 0.7451], ["O", 0.2345, 0.9202, 0.7939], ["O", 0.4631, 0.6631, 0.7305], ["Al", 0.9911, 0.2062, 0.8994], ["O", 0.0595, 0.0551, 0.7028], ["O", 0.3408, 0.2003, 0.7015], ["O", 0.0116, 0.6866, 0.6753], ["O", 0.8269, 0.1341, 0.6267], ["O", 0.9516, 0.8533, 0.7813], ["O", 0.0663, 0.2032, 0.8079], ["Al", 0.8169, 0.3607, 0.7452], ["O", 0.1427, 0.814, 0.6264], ["Si", 0.248, 0.4967, 0.6497], ["O", 0.3162, 0.9099, 0.8429], ["Si", 0.3689, 0.8746, 0.8112], ["Al", 0.2937, 0.2065, 0.9282], ["O", 0.9791, 0.4147, 0.8178], ["Si", 0.0002, 0.6741, 0.6405], ["O", 0.3322, 0.6725, 0.9665], ["O", 0.1594, 0.8422, 0.9639], ["O", 0.997, 0.5304, 0.6265], ["O", 0.865, 0.2067, 0.9639], ["O", 0.498, 0.9623, 0.9621], ["O", 0.2536, 0.7067, 0.7158], ["Al", 0.6748, 0.8821, 0.8142], ["Al", 0.081, 0.4278, 0.8471], ["O", 0.1498, 0.3452, 0.9653], ["Si", 0.8285, 0.9882, 0.6375], ["Al", 0.0511, 0.5673, 0.9051], ["Al", 0.9209, 0.1203, 0.8321], ["O", 0.7127, 0.7146, 0.8041], ["O", 0.9762, 0.9949, 0.626], ["Al", 0.9618, 0.9942, 0.9288], ["O", 0.7248, 0.9129, 0.7759], ["O", 0.2214, 0.6949, 0.8129], ["Al", 0.6934, 0.0193, 0.749], ["O", 0.4831, 0.9701, 0.6272], ["O", 0.9849, 0.4458, 0.7229], ["Si", 0.9179, 0.074, 0.6977], ["O", 0.887, 0.5499, 0.9143], ["O", 0.9834, 0.2414, 0.6905], ["O", 0.5109, 0.9219, 0.7397], ["O", 0.3636, 0.4935, 0.6714], ["Si", 0.2384, 0.3081, 0.8124], ["O", 0.4726, 0.7803, 0.8113], ["O", 0.0052, 0.492, 0.9659], ["Si", 0.5119, 0.5445, 0.929], ["Al", 0.6743, 0.1722, 0.8002], ["Si", 0.1602, 0.8685, 0.9295], ["Al", 0.5381, 0.5323, 0.6622], ["Si", 0.0112, 0.3534, 0.9532], ["O", 0.0893, 0.5765, 0.8665], ["Al", 0.4576, 0.9532, 0.6634], ["O", 0.8184, 0.0266, 0.7256], ["O", 0.9304, 0.5107, 0.77], ["O", 0.4994, 0.0277, 0.7996], ["Si", 0.8388, 0.6529, 0.9299], ["O", 0.3287, 0.1585, 0.6312], ["O", 0.7317, 0.7091, 0.7433], ["Al", 0.3286, 0.4676, 0.7485], ["O", 0.6574, 0.8304, 0.9651], ["O", 0.2575, 0.0283, 0.9177], ["O", 0.4943, 0.4614, 0.732], ["O", 0.1179, 0.1683, 0.916], ["Al", 0.4925, 0.7956, 0.9488], ["O", 0.2931, 0.2011, 0.825], ["O", 0.9765, 0.8274, 0.9222], ["O", 0.2839, 0.9343, 0.6785], ["Al", 0.9004, 0.797, 0.8214], ["O", 0.4903, 0.8416, 0.685], ["O", 0.6833, 0.6158, 0.9183], ["Si", 0.9822, 0.3904, 0.6881]]}, "definitions": "The barrier for holes is the channel's valence edge less the insulator's, and that for electrons is the insulator's conduction edge less the channel's. By our own rule, the glass's valence edge passes over one filled level for every 20 anions, which in oxides usually puts it 0.2 to 0.7 eV under the highest, and with nitrogen can put it further. Its conduction edge passes over up to as many empty levels that are spread over fewer than ten atoms.", "notes_on_the_results": {"known_limit": "Against 12 measured cases on GaN and SiC, ten of this method's conduction edges were within about 0.8 eV, as often high as low. MgO's was about 3 eV too low, and that of an oxide of Al and Ti 1.5 eV too high. So a change in the barrier for electrons between insulators was no better than predicting none. "}, "run_times": ["r²SCAN and HSE06 on the channel's crystal (8 atoms): 8 s on 16 vCPUs (Intel Xeon).", "melt, quench and vibrations of the glass with PET-MAD, 6 runs (116 atoms): 2,317 to 2,415 s each on 4 vCPUs (AMD EPYC).", "r²SCAN relaxation of the glass in the DFT code, 6 runs (116 atoms): 118 to 211 s each on 16 vCPUs (AMD EPYC, Intel Xeon).", "levels of the glass in the DFT code, once with HSE06 and twice with dielectric-dependent PBE0, 6 runs (116 atoms): 167 to 314 s each on 16 vCPUs (AMD EPYC, Intel Xeon).", "melt and quench of the insulator on the channel with PET-MAD, 10 runs (288 atoms): 636 to 1,595 s each on 16 vCPUs (AMD EPYC, Intel Xeon).", "r²SCAN relaxation of the stack in the DFT code, 10 runs (384 atoms): 119 to 288 s each on 16 vCPUs (AMD EPYC, Intel Xeon)."]}